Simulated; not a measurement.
{"formula": "Ba3MoN4", "space_group": "Pbca", "property": "vacancy", "of": {"defect": "Ba vacancy", "charge": 0}, "method": {"name": "r²SCAN supercell, relaxed in a fixed cell", "program": "dft", "known_error": "In 25 pure metals the vacancy's energy was 0.3 eV from the measured one on average and up to 1.1 eV off, and five vacancies other than O's in compounds with a gap were 0.2 to 1.1 eV too low; no alloy or metallic compound was checked, and of magnetic compounds only two oxides, whose O vacancies were 0.3 and 0.9 eV too high."}, "notes": ["Those differ slightly, which adds to the error of any difference between the runs, and can by itself fail a check.", "Only the neutral defect was calculated, though in a crystal with a gap a charged one may cost less.", "An element's sites are numbered in the order in which the structure lists them.", "The remaining notes are on the crystal's structure and ground state.", "The gap in r²SCAN is typically 20 to 30% too narrow, by our tests."], "values": {"formation_energy_with_its_atom_put_in_its_element_eV": null, "element_as": null, "change_of_net_moment_muB": null}, "structure": {"cell": {"a": 10.399, "b": 12.175, "c": 10.877}, "sites": [["Ba", "8c", 0.0313, 0.1054, 0.1256], ["Ba", "8c", 0.1252, 0.643, 0.0287], ["Ba", "8c", 0.1997, 0.1192, 0.7213], ["Mo", "8c", 0.198, 0.114, 0.4041], ["N", "8c", 0.0728, 0.0162, 0.3477], ["N", "8c", 0.1209, 0.2186, 0.5036], ["N", "8c", 0.1895, 0.5366, 0.5059], ["N", "8c", 0.2113, 0.6774, 0.273]], "relaxed_in": "r²SCAN", "starting_structure": "a calculated one from the Materials Project"}, "ground_state": {"method": "r²SCAN", "program": "dft", "energy_above_hull_meV_per_atom": 0, "magnetic_order": "none"}, "notes_on_the_results": {"notes": ["Its energy isn't settled. Of the 41 atoms over 5.0 Å away, it moves 1 by more than the 0.5 Å that is allowed. The largest such move is N's 1.83 Å, so the supercell may be too small for it, or the crystal unstable. With the atom put back, the supercell doesn't return to the crystal's state, but stays 2.81 eV above it. In a supercell of 64 atoms that repeats every 10.4 Å, the calculation gave 4.97 eV for the vacancy on Ba3, against bcc Ba (space group Im-3m). Relaxed again without the vacancy, the supercell stays 2.81 eV above the undistorted crystal, so the vacancy is set against the undistorted one, with only 0.05 eV taken off for that. A lone vacancy's energy in this crystal may be very different, so nothing here counts as a value. A learned potential (PET-OMat) gave DFT its first guess. 11 further starting structures for DFT had a new bond between two of the vacancy's anions. One of those gave the lowest form."]}, "run_times": {"this_property": ["The learned potential PET-OMat, relaxations of a supercell with a vacancy (63 atoms, 3 defect positions): 3.1 min on 16 vCPUs (AMD EPYC).", "r²SCAN relaxation in a fixed cell, 25 runs (4 k-points): from 30 s (63 atoms, 5 steps) to 3.0 min (63 atoms, spin-polarised, 11 steps) on 16 vCPUs (Intel Xeon), summing to 27 min.", "r²SCAN single point, 49 runs: from 18 s (63 atoms, 4 k-points) to 99 s (63 atoms, 3×3×3 k-mesh) on 16 vCPUs, summing to 33 min.", "r²SCAN single point (64 atoms, 4 k-points): 27 s on 4 vCPUs (AMD EPYC).", "r²SCAN single point, 5 runs (63 atoms, 4 k-points, spin-polarised): 73 s to 1.9 min each on 16 vCPUs (Intel Xeon), summing to 7.8 min.", "Together these used 19 vCPU-hours.", "Its runs, timed or not, include those on the perfect crystal, but not any shared ones behind its element's energy."]}}